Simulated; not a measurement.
{"formula": "LuCoC", "space_group": "P4_2/mmc", "property": "Bader charges", "method": {"name": "r²SCAN, with Bader's analysis of the density", "program": "our DFT code", "known_error": "In our tests on over 100 crystals, our DFT code's and VASP's mean charges of an element differed by 0.01 e in the median, and by about 0.3 e at most, in perchlorates, where our DFT code's match a calculation with all the electrons."}, "notes": ["A Bader charge is not an oxidation state: in a salt it's usually smaller, and in an alloy it also counts how the atoms share the space.", "Our own script averages the atoms' charges, and gives any maximum of the density on a bond between two like atoms of a non-metal or metalloid to those atoms.", "Electrons between the atoms, as in an electride, count as an atom's unless the density has a maximum there.", "The remaining notes are on the crystal's structure and ground state.", "r²SCAN can give a metal moments that are too large, or that the real one lacks, and can choose the wrong order."], "values": {"mean_charges_e": {"Lu": 1.78, "Co": -0.06, "C": -1.72}, "mean_basin_volumes_Å3": {"Lu": 13.6, "Co": 16.0, "C": 13.2}}, "structure": {"cell": {"a": 3.598, "c": 6.606}, "sites": [["Lu", "2e", 0, 0, 0.25], ["Co", "2b", 0.5, 0.5, 0], ["C", "2c", 0, 0.5, 0]], "relaxed_in": "r²SCAN", "starting_structure": "a calculated one from the Materials Project"}, "ground_state": {"method": "r²SCAN", "program": "our DFT code", "energy_above_hull_meV_per_atom": 0, "magnetic_order": "antiferromagnetic"}, "run_times": {"this_property": ["Our DFT code, r²SCAN single point with Bader charges (24 atoms, 245 k-points, spin-polarised): 73 s on 16 vCPUs (AMD EPYC)."]}}